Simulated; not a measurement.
{"formula": "Ta3Ni2Si", "space_group": "Fd-3m", "property": "pair of antisites", "of": {"defect": "Ni and Si on each other's sites", "charge": 0}, "method": {"name": "r²SCAN supercell, relaxed in a fixed cell", "program": "dft", "known_error": "It wasn't checked against measurement; in our tests larger cells changed it by up to 0.52 eV, and may change it by more where the two atoms aren't neighbours or leave their sites."}, "notes": ["Two nearby atoms of unlike elements, from among Ni, Si and Ta, were exchanged in a supercell of 96 atoms that repeats every 11.1 Å, and all atoms were relaxed in the fixed cell.", "The values leave out spin–orbit coupling."], "values": {"energy_to_exchange_two_nearby_atoms_eV": 1.08}, "structure": {"origin_choice": 2, "cell": {"a": 11.115}, "sites": [["Ta", "48f", 0.4222, 0.125, 0.125], ["Ni", "32e", 0.2074, 0.2074, 0.2074], ["Si", "16c", 0, 0, 0]], "relaxed_in": "r²SCAN", "starting_structure": "a calculated one from the Materials Project"}, "ground_state": {"method": "r²SCAN", "program": "dft", "energy_above_hull_meV_per_atom": 84, "magnetic_order": "none"}, "notes_on_the_results": {"notes": ["The cheapest pair is Ni–Si (2.40 Å), whose exchange takes 1.08 eV.", "The mean distance to the atoms that were nearest to each site goes from 2.55 to 2.53 Å with Si on Ni's site (3 Ta, 4 Ni and 2 Si, which end at 2.28 to 2.69 Å) and from 2.40 to 2.41 Å with Ni on Si's site (1 Si and 5 Ni, which end at 2.28 to 2.44 Å).", "A learned potential (PET-OMat) gave DFT its first guesses, and found no other low minimum by pushing the atoms around this pair, leaving aside any in which it goes back. Also relaxed: Ni–Ta (2.66 Å), 1.17 eV higher. That comparison is only on the relaxation's coarser k-points. Further pairs were relaxed only with that potential, which puts Ni–Ta (2.72 Å) and Si–Ta (2.74 Å) higher, though it can misrank them."]}, "run_times": {"this_property": ["The learned potential PET-OMat, relaxations of a supercell with an antisite pair (96 atoms, 4 defect positions): 54 s on 16 vCPUs (AMD EPYC).", "r²SCAN relaxation in a fixed cell, 3 runs (96 atoms, 3×3×3 k-mesh): from 4.3 min (4 steps) to 7.0 min (5 steps) on 16 vCPUs (Intel Xeon), summing to 18 min.", "r²SCAN single point, 6 runs: from 14 s (24 atoms, 432 k-points) to 8.2 min (96 atoms, 3×3×3 k-mesh, spin-polarised) on 16 vCPUs, summing to 30 min.", "r²SCAN single point (24 atoms, 108 k-points): 23 s on 4 vCPUs (Intel Xeon).", "Together these used 13 vCPU-hours.", "Its runs, timed or not, include those on the perfect crystal."]}}